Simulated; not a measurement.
{"formula": "KAgF3", "space_group": "Pnma", "property": "altermagnetism and spin splitting", "method": {"name": "r²SCAN", "program": "dft", "known_error": "Its classing of a given order agreed with a second analysis for all 137 antiferromagnets in our tests, and r²SCAN overstated the largest splitting by 40% in the one metal that we set against photoemission (Yang et al., arXiv:2405.12575)."}, "notes": ["These values belong to the calculated collinear order, which may well not be the real one, and another order would have others.", "In the calculated order, spins are opposed in all of the Ag–Ag pairs at 4.18 Å and in none at 4.39 Å. The real crystal's pattern can be another.", "A mean splitting is over a k-mesh with points where symmetry allows no splitting, which in our tests made it typically 5% too low, and can hide most of a small one.", "The remaining notes are on the crystal's structure and ground state.", "r²SCAN can choose the wrong magnetic order, or give one to a crystal that really has none."], "caution": "Some of these results are doubtful; see the notes after them.", "values": {"is_altermagnet": true, "largest_spin_moment_within_a_sphere_μB": 0.46, "wave_type": "d", "mean_splitting_in_the_top_1_eV_of_filled_states_eV": 0.003, "mean_splitting_in_the_bottom_1_eV_of_empty_states_eV": 0.0, "largest_splitting_in_those_filled_states_eV": 0.026, "is_clearly_below_other_sorts_of_order": false, "best_other_order_less_best_altermagnet_meV_per_magnetic_atom": 0.4}, "measured": ["Measured: ordered moment 0.47 μB (for Ag, give or take 0.15, at 2 K, by neutron diffraction, on a powder)."], "structure": {"cell": {"a": 6.371, "b": 8.358, "c": 6.039}, "sites": [["K", "4c", 0.0553, 0.25, 0.5113], ["Ag", "4a", 0, 0, 0], ["F", "4c", -0.0166, 0.25, 0.067], ["F", "8d", 0.1869, 0.5347, 0.2785]], "relaxed_in": "r²SCAN", "starting_structure": "a measured one from the Crystallography Open Database"}, "ground_state": {"method": "r²SCAN", "program": "dft", "energy_above_hull_meV_per_atom": 0, "magnetic_order": "antiferromagnetic"}, "notes_on_the_results": {"notes": ["It is an altermagnet, of d-wave type. No translation or inversion takes one spin's atoms to the other's, but a twofold screw rotation does. So the two spins' bands are split, with a sign that changes across two surfaces through Γ. Of the orders that were searched, the best that isn't an altermagnet lies within 1 meV per Ag of it, which is too close to rank. That compares the best order of each sort on the structure and k-points of the search's rougher runs, and so leaves out what each gains by relaxing. An order that alternates from cell to cell is no altermagnet. For each of the 7 distinct ways to double the cell, the one that is most like this order was also run, with no atom moved from this order's own relaxed structure. The lowest of those, which alternates across the (100) planes, lies 3 meV per Ag higher. The energy that is given for the best other order counts the lowest of the doubled cells too.", "The splittings leave out spin–orbit coupling, and are between each band and the same band of the other spin at its k-point. The largest splitting found in the top 1 eV of the filled states is 0.026 eV, between −0.85 and −0.82 eV from the valence top, at a point near k = (0.4, 0.4, 0.07). Bands are paired in order of energy, which understates a splitting where they cross. Here k is in the reciprocal axes of the conventional cell.", "The remaining notes are on the crystal's structure and ground state.", "The crystal's relaxation moved far from the starting structure.", "Without a U, the gap in r²SCAN of a compound with moments on an open d shell can be several times too narrow."]}, "run_times": {"this_property": ["r²SCAN single point, 9 runs (spin-polarised): from 15 s (20 atoms, 64 k-points) to 71 s (40 atoms, 32 k-points) on 16 vCPUs (AMD EPYC), summing to 5.8 min."]}}